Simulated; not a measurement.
{"formula": "Sr2BiTaO6", "space_group": "C2/m", "property": "electronic permittivity and Born charges", "method": {"name": "HSE06 perturbation theory, with the ions held, on the structure from r²SCAN", "program": "dft", "known_error": "In our tests of HSE06 on 19 crystals without moments, the electronic permittivity was typically 2% from the measured one, and at worst 35% too low."}, "notes": ["The indices and the reflectance, at normal incidence, hold well below the gap and above the vibrations, and the polarisability is by Clausius and Mossotti's relation. A single permittivity is a mean over directions, and the single index and the reflectance follow from the mean electronic permittivity. The principal indices are listed lowest first, and the birefringence is their spread.", "Tensors have x along a and y in the plane of a and b, and a Born tensor is that of the atom at its site's listed position, with a row for each direction of the field. An element's sites are numbered in the structure's order.", "The structure's stability wasn't tested in HSE06.", "The values leave out spin–orbit coupling.", "The remaining notes are on the crystal's structure and ground state.", "With spin–orbit coupling a gap in r²SCAN is usually too narrow, so it needn't be nearer the real one than the gap without."], "values": {"electronic_permittivity": 4.68, "refractive_index": 2.16, "principal_refractive_indices": [2.152, 2.157, 2.185], "birefringence": 0.033, "reflectance_below_the_gap": 0.135, "electronic_polarisability_Å3_per_formula_unit": 19.5, "electronic_permittivity_tensor": [[4.68, 0, 0.05], [0, 4.63, 0], [0.05, 0, 4.75]], "born_charges_e": [{"site": "Sr", "mean": 2.52, "tensor": [[2.47, 0, -0.1], [0, 2.52, 0], [-0.09, 0, 2.57]]}, {"site": "Bi", "mean": 5.19, "tensor": [[4.97, 0, -0.53], [0, 4.82, 0], [0.68, 0, 5.79]]}, {"site": "Ta", "mean": 7.74, "tensor": [[7.91, 0, 1.02], [0, 7.72, 0], [-0.78, 0, 7.58]]}, {"site": "O1", "mean": -3.02, "tensor": [[-4.04, 0, -1.78], [0, -1.57, 0], [-1.64, 0, -3.46]]}, {"site": "O2", "mean": -2.98, "tensor": [[-2.43, 1.16, 0.82], [1.19, -3.61, -1.59], [0.89, -1.41, -2.9]]}]}, "structure": {"cell": {"a": 10.141, "b": 5.917, "c": 5.974, "beta": 124.45}, "sites": [["Sr", "4i", 0.2465, 0, 0.7284], ["Bi", "2a", 0, 0, 0], ["Ta", "2d", 0, 0.5, 0.5], ["O", "4i", 0.2747, 0, 0.1713], ["O", "8j", 0.0597, 0.2647, 0.3338]], "relaxed_in": "r²SCAN", "starting_structure": "a calculated one, made by putting other elements into a structure from the Materials Project or the Crystallography Open Database and relaxing it with the learned potential PET-OMat"}, "ground_state": {"method": "r²SCAN", "program": "dft", "energy_above_hull_meV_per_atom": 46, "magnetic_order": "none"}, "notes_on_the_results": {"notes": ["The remaining notes are on the crystal's structure and ground state.", "Without spin–orbit coupling, a wide gap in r²SCAN of an oxide of Bi is typically within about 10% of the measured edge of absorption."]}, "run_times": {"this_property": ["HSE06 single point (10 atoms, 3×3×3 k-mesh): 20 s on 16 vCPUs (Intel Xeon).", "HSE06 DFPT permittivity and Born charges with their ground state (10 atoms, 3×3×3 k-mesh, further k-points of its own for the field's response): 83 s on 16 vCPUs (Intel Xeon).", "Together these used 27 vCPU-minutes."]}}